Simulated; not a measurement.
{"formula": "Ti2NbC3", "space_group": "Pnma", "property": "plasma frequency and Fermi velocity", "method": {"name": "r²SCAN", "program": "The DFT code and BoltzTraP2 26.3.1", "known_error": "In our tests on 28 metals, its plasma frequencies missed the measured ones by 13% in the median and were mostly too high, most of all in the magnets Fe and FeSn, at 1.7 and 2.6 times the measured."}, "notes": ["BoltzTraP2 interpolated the bands from 6780 irreducible k-points. The sums over the Fermi surface are at 300 K, without spin–orbit coupling. The plasma frequency is Drude's, unscreened. All electrons are taken to have one mean free path λ, which isn't calculated. Correlations that make electrons heavier are left out."], "values": {"plasma_frequency_eV": 4.78, "rms_fermi_velocity_1e5_m_per_s": 5.87, "resistivity_times_mean_free_path_1e-16_ohm_m2": 13.2, "lowest_plasma_frequency_eV": 4.43, "highest_plasma_frequency_eV": 5.19, "resistivity_times_mean_free_path_along_best_axis_1e-16_ohm_m2": 11.5, "resistivity_times_mean_free_path_along_worst_axis_1e-16_ohm_m2": 14.8}, "structure": {"cell": {"a": 6.2, "b": 4.387, "c": 9.296}, "sites": [["Ti", "4c", 0.1242, 0.25, 0.0828], ["Ti", "4c", 0.1234, 0.25, 0.7514], ["Nb", "4c", 0.1272, 0.25, 0.4153], ["C", "4c", 0.3713, 0.25, 0.9151], ["C", "4c", 0.3756, 0.25, 0.2497], ["C", "4c", 0.3777, 0.25, 0.5848]], "relaxed_in": "r²SCAN", "starting_structure": "a calculated one from the Alexandria database"}, "ground_state": {"method": "r²SCAN", "program": "dft", "energy_above_hull_meV_per_atom": 0, "magnetic_order": "none"}, "notes_on_the_results": {"notes": ["The plasma frequency is 5.19 eV along b, 4.70 along a and 4.43 along c, with a root mean square of 4.78. On their own k-mesh, these sums have 0.27 states per eV and atom at the Fermi level.", "The resistivity times λ is 11.5 × 10⁻¹⁶ Ω m² along b, 13.6 along a and 14.8 along c, with a harmonic mean of 13.2."]}, "run_times": {"this_property": ["r²SCAN single point with band energies, 21 runs (24 atoms, 180 k-points): from 19 s (bands at 66 k-points) to 64 s (bands at 825 k-points) on 16 vCPUs (AMD EPYC), summing to 14 min.", "BoltzTraP2, band interpolation and Boltzmann transport, 5 runs (24 atoms): from 5 s (9 bands, 66 irreducible k-points) to 41 s (9 bands, 2,475 irreducible k-points) on 4 vCPUs (AMD EPYC), summing to 66 s.", "BoltzTraP2, band interpolation and Boltzmann transport (24 atoms, 9 bands, 6,780 irreducible k-points): 3.3 min on 32 vCPUs (AMD EPYC).", "Together these used 5.6 vCPU-hours."]}}